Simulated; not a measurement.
{"formula": "Zr6AuSb2", "space_group": "P-62m", "property": "Bader charges", "method": {"name": "r²SCAN, with Bader's analysis of the density", "program": "our DFT code", "known_error": "In our tests on over 100 crystals, our DFT code's and VASP's mean charges of an element differed by 0.01 e in the median, and by about 0.3 e at most, in perchlorates, where our DFT code's match a calculation with all the electrons."}, "notes": ["Sites are numbered by element in the order of the structure's list, and are given only where an element's atoms differ by 0.05 e or more.", "A Bader charge is not an oxidation state: in a salt it's usually smaller, and in an alloy it also counts how the atoms share the space.", "Our own script averages the atoms' charges, and gives any maximum of the density on a bond between two like atoms of a non-metal or metalloid to those atoms.", "Electrons between the atoms, as in an electride, count as an atom's unless the density has a maximum there.", "The values leave out spin–orbit coupling."], "structure": {"cell": {"a": 7.812, "c": 3.8}, "sites": [["Zr", "3f", 0.407, 0, 0], ["Zr", "3g", 0.7464, 0, 0.5], ["Au", "1a", 0, 0, 0], ["Sb", "2d", "1/3", "2/3", 0.5]], "relaxed_in": "r²SCAN", "starting_structure": "a calculated one from the Alexandria database"}, "values": {"mean_charges_e": {"Zr": 1.05, "Au": -2.49, "Sb": -1.89}, "charges_of_unlike_sites_e": {"Zr1": 0.96, "Zr2": 1.14}, "mean_basin_volumes_Å3": {"Zr": 18.2, "Au": 28.6, "Sb": 31.5}}, "ground_state": {"method": "r²SCAN", "program": "our DFT code", "energy_above_hull_meV_per_atom": 0, "magnetic_order": "none"}, "run_times": {"this_property": ["Our DFT code, r²SCAN single point with Bader charges (9 atoms, 637 k-points): 44 s on 4 vCPUs (AMD EPYC)."]}}